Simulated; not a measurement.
{"formula": "AlP", "crystal": "AlP", "space_group": "F-43m", "property": "how much a point defect lowers the lattice thermal conductivity", "of": {"defect": "a vacancy on P's site", "site": "4c (0.25, 0.25, 0.25)", "charge": 1, "unpaired_electrons": 0, "masses_amu": {"P": 31.0}, "1e20_per_cm3_as_percent_of_the_atoms": 0.2}, "series": ["Defects on P's site in AlP, at a charge of +1, as scatterers of heat", "A vacancy on P's site in AlP, at each charge, as a scatterer of heat", "A vacancy on P's site in different crystals, at a charge of +1, as a scatterer of heat"], "method": {"programs": "VASP 6.6.1 for the forces, phono3py 4.13 for three-phonon scattering and the Boltzmann equation, FourPhonon 1.3 for four-phonon scattering, and our own scripts for the sum over the three lowest branches, isotope scattering (by Tamura's formula), relaxations, force constants and T-matrix", "steps": ["The defect was relaxed in r²SCAN from only 3 starting structures, which ended within 0.01 eV of each other, and the lowest was kept, so a lower structure may have been missed. Its charge and spin were chosen to give a closed shell, and we haven't checked that this charge is the stable one at any Fermi level.", "It was relaxed in r²SCAN in supercells of 64 and 216 sites, and from r²SCAN's structure in HSE06 and in PBEsol in 64, each at that method's own lattice constants, in a uniform background charge. Since one k-point can distort a defect in the small supercell, r²SCAN relaxed it there with 4 symmetric ones, and the force that one alone then leaves was taken out of the other two methods' relaxations. Its distances and stretching constants are given for the large supercell in r²SCAN, and for the small one in the other two.", "In each of those, force constants were calculated for the first neighbours of the vacant site, and for any far-moved or spin-bearing atoms and their neighbours, by moves of ±0.02 Å, with symmetry used for equivalent atoms. In r²SCAN's small supercell that was done for the nearest 16 atoms, out to about the second neighbours, and every method takes the outer ones' part from there. HSE06 and PBEsol take the change from the small supercell to the large one from r²SCAN. Further out, to about 11 Å, the change in the force constants comes from the defect's strain and the pure crystal's third-order constants.", "Each phonon's rate of scattering is the T-matrix's, which holds to all orders for one defect in an endless crystal (after Mingo and others, 2010). It's averaged over the defect's orientations, multiplied by the concentration, and added to the phonon's other rates. A rate that is given for a frequency is a weighted mean over the phonons within about 12% of it, each scaled to it as the fourth power (or within about 20% and as the square, for the pure crystal's). So near a sharp resonance it can be far from the rate at that very frequency. Mass and bonds interfere, so their separate parts don't add up to the whole. A resonance here is a frequency at which one scattering channel's phase shift rises through an odd multiple of π/2, where that channel scatters as strongly as it can. It may be sharp or very broad, and is counted only if the shift goes on by at least 0.1π before it falls back. The shifts are found with the crystal's spectrum smoothed over about 0.2% of its highest frequency, so a resonance that needs a sharper feature of that spectrum, such as a flat band's edge, isn't counted. In 200 tests on coarser grids of frequencies and wavevectors, 96% gave the same result within 3%. In the others the lowest resonance moved by up to 60%, or was found on only one grid.", "The pure crystal was relaxed in each method, at 0 K and with no thermal expansion. HSE06's was relaxed in r²SCAN with the hybrid's change in the forces and stress added, as found in a supercell of 64 atoms.", "Its harmonic force constants come from moving each atom by ±0.02 Å, in r²SCAN in a supercell of 216 atoms. HSE06's and PBEsol's are those, plus the method's own difference from r²SCAN in 64 atoms. Each supercell has one k-point, away from Γ, and a cutoff of 420 eV. The dipoles' long-range part has VASP's Born charges in PBEsol, and the electronic permittivity in r²SCAN from our DFT code. It's multiplied by 1.00 in HSE06 and 0.90 in PBEsol, as fitted to their distant force constants.", "Its third- and fourth-order constants were fitted to the forces in small, randomly shaken supercells, in r²SCAN and in PBEsol. HSE06 has no fit of its own. It takes r²SCAN's, with the third order multiplied by 1.00, the ratio of the two methods' cubic forces in one shaken supercell.", "The conductivity is the lattice's alone, with three-phonon, four-phonon and natural isotope scattering, and is a mean over directions unless one is named. Relaxation times were summed over a mesh of 29,791 wavevectors, except in the three lowest branches, which our own script summed over 6,000 distinct ones that crowd towards Γ. There the three- and four-phonon rates are interpolated, with the three-phonon ones near Γ calculated on meshes two and four times as fine. For longer waves than were calculated, both are taken to fall as the square of the frequency. What the full solution of the Boltzmann equation adds to the relaxation times' result was taken from a mesh of 9,261 wavevectors, and the tunnelling between branches was added."], "known_error": "This method missed our pass mark against measurements at 300 K. For 11 impurities that give few free carriers, r²SCAN's added thermal resistivity is typically off by a factor of 1.6, either way, where the mark was 1.5. The worst three are off by 2.5 to 3, and the conductivity itself typically by 22%. Of 21 pairs of their samples that differ clearly, 15 are in the right order. A twelfth impurity gave no result. It's much worse for dopants that give free carriers. For five in Si, 3C-SiC and GaN, the measured added resistivity is typically four times r²SCAN's, and can be far more, probably because the carriers' own scattering is left out. So these values aren't those of a crystal with that many free carriers. The change in the force constants is cut off beyond the nearest atoms, in every method alike. Against r²SCAN's own forces for a frozen sound wave, on ten dopants, that put the bonds' part of the scattering off by about 10% in the middle of the acoustic band, and by a typical factor of 1.5 (2.7 at worst) at the lowest frequencies tested, either way. Against published calculations of 12 defects, r²SCAN's added resistivity is within 40% for nine. For three shallow dopants it's about two to four times smaller than theirs, which we haven't explained."}, "results": {"r²SCAN": {"mean_conductivity_at_300_K_without_free_carriers_W_per_m_K": {"pure": 107, "1e17 per cm³": 107, "1e18 per cm³": 101, "1e19 per cm³": 77.6, "1e20 per cm³": 36.6, "1e21 per cm³": 12.1}, "defects_per_cm3_that_lower_it_by": {"a tenth": 1.9e+18, "half": 3.8e+19}, "with_1e20_defects_per_cm3": {"fall_at_300_K_percent": 66, "added_thermal_resistivity_at_300_K_m_K_per_kW": 18, "other_conductivities_W_per_m_K": {"at 200 K": {"pure": 195, "with_defects": 49.0}, "at 400 K": {"pure": 73.8, "with_defects": 30.0}, "at 600 K": {"pure": 44.3, "with_defects": 22.2}, "with boundaries that limit free paths to 20 nm, at 300 K": {"pure": 14.5, "with_defects": 10.2}, "with boundaries that limit free paths to 100 nm, at 300 K": {"pure": 37.5, "with_defects": 17.6}, "with boundaries that limit free paths to 1000 nm, at 300 K": {"pure": 76.3, "with_defects": 24.5}}, "below_which_half_of_the_heat_is_carried_by_relaxation_times_at_300_K": {"frequency_THz": {"pure": 3.4}, "free_path_nm": {"pure": 190}}, "mean_scattering_rates_of_phonons_at_300_K_per_ns": {"1 THz": {"by_the_defects": 1.1, "in_the_pure_crystal": 2.7}, "1.5 THz": {"by_the_defects": 12, "in_the_pure_crystal": 5.5}, "2 THz": {"by_the_defects": 350, "in_the_pure_crystal": 6.9}, "3 THz": {"by_the_defects": 58, "in_the_pure_crystal": 25}, "4 THz": {"by_the_defects": 90, "in_the_pure_crystal": 40}, "6 THz": {"by_the_defects": 130, "in_the_pure_crystal": 56}}}, "lowest_resonance": {"frequency_THz": 2.1}, "the_neighbours_of_the_empty_site": [{"to": "4 Al", "distance_Å": 2.34}], "P's_neighbours_in_the_pure_crystal": [{"to": "4 Al", "distance_Å": 2.37, "stretching_constant_eV_per_Å2": 6.3}]}, "HSE06": {"mean_conductivity_at_300_K_without_free_carriers_W_per_m_K": {"pure": 107, "1e17 per cm³": 106, "1e18 per cm³": 100, "1e19 per cm³": 77.2, "1e20 per cm³": 35.7, "1e21 per cm³": 11.2}, "defects_per_cm3_that_lower_it_by": {"a tenth": 1.9e+18, "half": 3.8e+19}, "with_1e20_defects_per_cm3": {"fall_at_300_K_percent": 67, "added_thermal_resistivity_at_300_K_m_K_per_kW": 19, "other_conductivities_W_per_m_K": {"at 200 K": {"pure": 194, "with_defects": 46.9}, "at 400 K": {"pure": 73.2, "with_defects": 29.4}, "at 600 K": {"pure": 44.3, "with_defects": 21.9}, "with boundaries that limit free paths to 20 nm, at 300 K": {"pure": 14.3, "with_defects": 10.2}, "with boundaries that limit free paths to 100 nm, at 300 K": {"pure": 36.7, "with_defects": 17.7}, "with boundaries that limit free paths to 1000 nm, at 300 K": {"pure": 75.0, "with_defects": 24.4}}, "below_which_half_of_the_heat_is_carried_by_relaxation_times_at_300_K": {"frequency_THz": {"pure": 3.2}, "free_path_nm": {"pure": 220}}, "mean_scattering_rates_of_phonons_at_300_K_per_ns": {"1 THz": {"by_the_defects": 1.8, "in_the_pure_crystal": 2.7}, "1.5 THz": {"by_the_defects": 38, "in_the_pure_crystal": 5.5}, "2 THz": {"by_the_defects": 440, "in_the_pure_crystal": 6.8}, "3 THz": {"by_the_defects": 44, "in_the_pure_crystal": 24}, "4 THz": {"by_the_defects": 85, "in_the_pure_crystal": 42}, "6 THz": {"by_the_defects": 130, "in_the_pure_crystal": 55}}}, "lowest_resonance": {"frequency_THz": 1.8}, "the_neighbours_of_the_empty_site": [{"to": "4 Al", "distance_Å": 2.34}], "P's_neighbours_in_the_pure_crystal": [{"to": "4 Al", "distance_Å": 2.37, "stretching_constant_eV_per_Å2": 6.5}]}, "PBEsol": {"mean_conductivity_at_300_K_without_free_carriers_W_per_m_K": {"pure": 84.3, "1e17 per cm³": 83.5, "1e18 per cm³": 78.7, "1e19 per cm³": 60.8, "1e20 per cm³": 30.5, "1e21 per cm³": 10.5}, "defects_per_cm3_that_lower_it_by": {"a tenth": 1.7e+18, "half": 4.2e+19}, "with_1e20_defects_per_cm3": {"fall_at_300_K_percent": 64, "added_thermal_resistivity_at_300_K_m_K_per_kW": 21, "other_conductivities_W_per_m_K": {"at 200 K": {"pure": 153, "with_defects": 41.5}, "at 400 K": {"pure": 57.6, "with_defects": 24.6}, "at 600 K": {"pure": 34.6, "with_defects": 17.9}, "with boundaries that limit free paths to 20 nm, at 300 K": {"pure": 12.0, "with_defects": 8.61}, "with boundaries that limit free paths to 100 nm, at 300 K": {"pure": 28.6, "with_defects": 14.3}, "with boundaries that limit free paths to 1000 nm, at 300 K": {"pure": 57.2, "with_defects": 19.9}}, "below_which_half_of_the_heat_is_carried_by_relaxation_times_at_300_K": {"frequency_THz": {"pure": 2.6}, "free_path_nm": {"pure": 310}}, "mean_scattering_rates_of_phonons_at_300_K_per_ns": {"1 THz": {"by_the_defects": 1.6, "in_the_pure_crystal": 3.0}, "1.5 THz": {"by_the_defects": 29, "in_the_pure_crystal": 6.0}, "2 THz": {"by_the_defects": 380, "in_the_pure_crystal": 7.8}, "3 THz": {"by_the_defects": 60, "in_the_pure_crystal": 37}, "4 THz": {"by_the_defects": 90, "in_the_pure_crystal": 71}, "6 THz": {"by_the_defects": 130, "in_the_pure_crystal": 87}}}, "lowest_resonance": {"frequency_THz": 1.9}, "the_neighbours_of_the_empty_site": [{"to": "4 Al", "distance_Å": 2.31}], "P's_neighbours_in_the_pure_crystal": [{"to": "4 Al", "distance_Å": 2.37, "stretching_constant_eV_per_Å2": 6.3}]}}, "agreement": "At 300 K, 1e20 of these defects per cm³ lower the mean conductivity by 66% in r²SCAN, 67% in HSE06 and 64% in PBEsol. So the methods agree closely on the added resistivity, whose largest value is 1.16 times the smallest. The lowest resonance is at 2.1 THz in r²SCAN, 1.8 THz in HSE06 and 1.9 THz in PBEsol.", "structure": {"host": {"cell_in_Å": {"r²SCAN": {"a": 5.473}, "HSE06": {"a": 5.47}, "PBEsol": {"a": 5.471}}, "sites_in_r²SCAN": [["Al", "4a", 0.0, 0.0, 0.0], ["P", "4c", 0.25, 0.25, 0.25]], "starting_structure": "a measured one from the Crystallography Open Database"}, "nearby_atoms_in_r²SCAN_in_Å_from_the_empty_site_with_x_along_a_and_y_in_the_plane_of_a_and_b": [["Al", -1.35, -1.35, -1.35], ["Al", 1.35, -1.35, 1.35], ["Al", -1.35, 1.35, 1.35], ["Al", 1.35, 1.35, -1.35], ["P", 2.71, 2.71, 0.01], ["P", -2.71, -2.71, 0.01], ["P", -2.71, 0.01, -2.71], ["P", -0.01, 2.71, -2.71], ["P", 2.71, 0.01, 2.71], ["P", -0.01, -2.71, 2.71], ["P", 2.71, -2.71, -0.01], ["P", 0.01, -2.71, -2.71], ["P", 2.71, -0.01, -2.71], ["P", -2.71, 2.71, -0.01], ["P", -2.71, -0.01, 2.71], ["P", 0.01, 2.71, 2.71]]}, "notes": {"on all the methods": ["These values are for this defect alone, spread at random, with no clusters or precipitates. The higher concentrations may be far more than the crystal can dissolve.", "A charged defect comes with free carriers or with other defects that balance its charge, and their own scattering is left out, as is any heat that carriers conduct. For a shallow dopant, the free carriers can scatter more than the dopant does.", "The charge's pull on the ions is included only within the supercell. In 16 tests in r²SCAN, carrying it on to 11 Å by Coulomb's law typically raised the added resistivity by about 10% (from −4 to +21%), so it's probably a little low here, unless other charges screen that pull. The rates at the lowest frequencies typically rose by half, and at most nearly threefold, while some others fell. In 56 more tests it moved the lowest resonance by over 10% in about a tenth, and at most by a factor of two.", "Spin–orbit coupling is left out.", "In r²SCAN, the added resistivity at 1e20 per cm³ changes by 0.14% without the finest mesh of wavevectors, by relaxation times, and by 1.8% if the second neighbours' own force constants come from the strain alone.", "The pure crystal's own force constants and scattering rates were calculated once beforehand, in 86 core-hours, which the runs below leave out.", "VASP prints its BRMIX warning once in a charged cell's first, rough run, since that starts from neutral atoms' density. That one is harmless."], "on r²SCAN": ["An atom beside the defect is held so loosely that it would move by 0.18 Å (root mean square) along its softest direction at 300 K, against 0.08 Å in the pure crystal. Harmonic force constants describe that poorly, so these values are rough."], "on HSE06": ["An atom beside the defect is held so loosely that it would move by 0.20 Å (root mean square) along its softest direction at 300 K, against 0.08 Å in the pure crystal. Harmonic force constants describe that poorly, so these values are rough.", "Left free, it lost some of the symmetry of r²SCAN's structure in the small supercell, but gained under 1 meV by that. The single k-point lacks that symmetry too and is the likely cause, so it was relaxed again with the symmetry held, and that is the structure used."], "on PBEsol": ["An atom beside the defect is held so loosely that it would move by 0.20 Å (root mean square) along its softest direction at 300 K, against 0.09 Å in the pure crystal. Harmonic force constants describe that poorly, so these values are rough."]}, "run_times": ["r²SCAN relaxation in VASP, 4 runs (63 to 215 atoms): 235 to 573 s each on 32 vCPUs (AMD EPYC, Intel Xeon).", "r²SCAN relaxation in VASP (63 atoms): 49 s on 16 vCPUs (AMD EPYC).", "r²SCAN force constants in VASP (63 atoms): 268 s on 16 vCPUs (AMD EPYC).", "the change in the force constants, and the supercell's stability, 4 runs: 1 to 3 s each on 4 vCPUs (AMD EPYC, Intel Xeon).", "r²SCAN force constants in VASP (215 atoms): 2,016 s on 32 vCPUs (Intel Xeon).", "the change in the force constants, matched between the supercells, 3 runs: 1 to 2 s each on 4 vCPUs (Intel Xeon).", "the T-matrix, and the Boltzmann equation in phono3py, 3 runs: 268 to 372 s each on 16 vCPUs (AMD EPYC, Intel Xeon).", "the scattering's phase shifts, for any resonances, 3 runs: 77 to 86 s each on 16 vCPUs (AMD EPYC, Intel Xeon).", "HSE06 relaxation in VASP, 2 runs (63 atoms): 283 to 372 s each on 16 vCPUs (AMD EPYC).", "HSE06 force constants in VASP (63 atoms): 624 s on 16 vCPUs (AMD EPYC).", "PBEsol relaxation in VASP (63 atoms): 53 s on 16 vCPUs (AMD EPYC).", "PBEsol force constants in VASP (63 atoms): 76 s on 16 vCPUs (AMD EPYC)."]}